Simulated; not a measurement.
{"formula": "Y2Ga4Al3", "space_group": "Cmce", "property": "orbital make-up of the electronic states", "method": {"name": "r²SCAN, with Löwdin's projections of the states", "program": "our DFT code", "known_error": "In our tests on 61 crystals, our DFT code and VASP agreed within 0.05 eV on a centre and 1 point on a share nine times in ten, but another choice of orbitals often changes a share by 10 to 60% of itself, and typically moves a centre by 0.1 eV, or by 0.3 for an early metal's d and 0.7 for a metal's p."}, "notes": ["Our DFT code projects the states on free atoms' orbitals, made orthogonal by Löwdin's method, and our own script averages over energy, so counts and shares are approximate.", "A shell's centre is the mean energy of the middle 80% of its filled states, over all its element's atoms, and its marks are the means around their 10% and 90% points. Its count includes its share of the bonds, so a formally empty shell has one too.", "Energies are from the Fermi level, and states are counted down to −17 eV. A shell may have gaps between its marks, so its centre is a mean and needn't be a level. Weight in a distant band can pull a mark far out, and the centre too.", "Densities of states are of both spins, and are converged to about 5%, except beside narrow peaks and in dips. Those at the Fermi level are averaged over about 0.1 eV, so beside a steep edge they take in its tail.", "The rest of the states lies in shells that aren't named, such as most elements' outer s, or in no orbital, as between the atoms. Most metals' empty p shells aren't projected on, so their neighbours' counts and shares take in part of that weight.", "The d shell of Y is wide enough to take in part of the neighbours' states, so its weight in the filled states and at the Fermi level can be too high."], "values": {"filled_shells": {"Y 4d": {"electrons_per_atom": 2.2, "centre_eV": -2.32, "lower_mark_eV": -6.8, "upper_mark_eV": -0.4}, "Ga 4s": {"electrons_per_atom": 1.1, "centre_eV": -6.43, "lower_mark_eV": -9.7, "upper_mark_eV": -1.8}, "Ga 4p": {"electrons_per_atom": 2.2, "centre_eV": -3.19, "lower_mark_eV": -7.7, "upper_mark_eV": -0.7}, "Al 3p": {"electrons_per_atom": 2.1, "centre_eV": -4.02, "lower_mark_eV": -8.5, "upper_mark_eV": -1.0}}, "states_at_the_fermi_level_per_eV_per_atom": 0.31, "mean_states_per_eV_per_atom_in_ranges_from_the_fermi_level": {"−1.5 to 0 eV": 0.44, "−0.3 to 0 eV": 0.34, "0 to 0.3 eV": 0.29, "0 to 1.5 eV": 0.36}, "shares_at_the_fermi_level_percent": {"Ga 4p": 38, "Y 4d": 31, "Al 3p": 14, "Ga 4s": 9, "the rest": 8}, "states_at_the_fermi_level_per_eV_per_atom_of_its_element": {"Y 4d": 0.44, "Ga 4s": 0.061, "Ga 4p": 0.27, "Al 3p": 0.13}}, "structure": {"cell": {"a": 5.752, "b": 15.275, "c": 7.771}, "sites": [["Y", "8f", 0, 0.112, 0.4117], ["Ga", "8e", 0.25, 0.4478, 0.25], ["Ga", "8f", 0, 0.181, 0.0372], ["Al", "4a", 0, 0, 0], ["Al", "8e", 0.25, 0.2804, 0.25]], "relaxed_in": "r²SCAN", "starting_structure": "a calculated one from the Alexandria database"}, "ground_state": {"method": "r²SCAN", "program": "our DFT code", "energy_above_hull_meV_per_atom": 26, "magnetic_order": "none"}, "notes_on_the_results": {"notes": ["Within 1.5 eV of the Fermi level the density of states, per eV and atom and averaged over about 0.1 eV, is highest (0.54) at −1.45 eV. Within 1.5 eV of the Fermi level it is lowest (0.27) at +0.45 eV."]}, "run_times": {"this_property": ["Our DFT code, r²SCAN single point with density of states (18 atoms, 245 k-points, 1,296-point k-mesh for the density of states): 68 s on 16 vCPUs (AMD EPYC)."]}}